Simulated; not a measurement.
{"formula": "GdThAs2", "space_group": "R-3m", "property": "Bader charges", "method": {"name": "r²SCAN+rVV10, with Bader's analysis of the density", "program": "our DFT code", "known_error": "In our tests on over 100 crystals, our DFT code's and VASP's mean charges of an element differed by 0.01 e in the median, and by about 0.3 e at most, in perchlorates, where our DFT code's match a calculation with all the electrons."}, "notes": ["A Bader charge is not an oxidation state: in a salt it's usually smaller, and in an alloy it also counts how the atoms share the space.", "Our own script averages the atoms' charges, and gives any maximum of the density on a bond between two like atoms of a non-metal or metalloid to those atoms.", "Electrons between the atoms, as in an electride, count as an atom's unless the density has a maximum there.", "The values leave out spin–orbit coupling."], "caution": "The crystal's structure or ground state is in some doubt; see the notes after the results.", "structure": {"cell": {"a": 4.199, "c": 20.455}, "sites": [["Gd", "3a", 0, 0, 0], ["Th", "3b", 0, 0, 0.5], ["As", "6c", 0, 0, 0.2517]], "relaxed_in": "r²SCAN+rVV10", "starting_structure": "a calculated one from the Alexandria database"}, "values": {"mean_charges_e": {"Gd": 1.64, "Th": 1.89, "As": -1.77}, "mean_basin_volumes_Å3": {"Gd": 18.2, "Th": 23.2, "As": 31.3}}, "ground_state": {"method": "r²SCAN+rVV10", "program": "our DFT code", "energy_above_hull_meV_per_atom": 2, "magnetic_order": "antiferromagnetic"}, "repeats": [{"of": "Bader's analysis", "report": ["The program critic2 divided VASP's r²SCAN+rVV10 density of our DFT code's structure among the atoms by Bader's method.", "Bader charges, in e, as each element's mean: Gd +1.62, Th +1.88 and As −1.75."]}], "notes_on_the_results": {"notes": ["The remaining notes are on the crystal's structure and ground state.", "r²SCAN+rVV10 can choose the wrong magnetic order in a metal."]}, "run_times": {"this_property": ["Our DFT code, r²SCAN+rVV10 single point with Bader charges (8 atoms, 1,024 k-points, spin-polarised): 81 s on 16 vCPUs (Intel Xeon)."]}}